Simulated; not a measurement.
{"formula": "RbUSe2", "space_group": "P6_3/mmc", "property": "magnetic ground state among collinear orders", "method": {"name": "r²SCAN+rVV10", "program": "dft", "known_error": "On compounds of Ce, Yb and the actinides in our tests, it told rightly whether a magnet has a net moment or is an antiferromagnet in 29 of 41, and gave moments to 30 of 43 that have no magnetic order. Its competing phases and elements may have used any of our builds. Put on one zero, their energies agreed within 0.13 meV per atom in nine of ten, but about one magnetic run in fifty ended in another state."}, "notes": ["The moments are spins alone, and a site's is that within a sphere whose radius is about 0.4 of its atom's shortest bond.", "The values with spin–orbit coupling rest on a further run, with no atom moved and the spins started along c. All the others leave it out. A small change in an actinide's spin doesn't show that the coupling matters little.", "The polarisation is averaged over about 0.1 eV.", "A partly filled 5f shell has several states in r²SCAN, and a calculation can end in one that is up to 0.1 eV per atom above the lowest, with another gap and another ranking of the magnetic orders.", "The moments on uranium are the spins alone, without the orbital moment, which opposes the spin and is usually as large or larger. The real moments on uranium, and their order, may be quite different, or they may vanish.", "r²SCAN+rVV10 can give a metal moments that are too large, or that the real one lacks, and can choose the wrong order."], "caution": "Some of these results are doubtful; see the notes after them.", "values": {"magnetic_order": "ferromagnetic", "kind_of_order_is_decided_in_this_method": false, "net_moment_μB_per_formula_unit": 3.0, "magnetisation_T": 0.28, "site_moments_μB": {"U": 2.66, "Se": -0.04}, "spin_polarisation_at_fermi_level_percent": 100, "whole_band_gap_of_the_insulating_spin_eV": 2.93, "with_spin_orbit": {"sizes_of_spin_moments_μB": {"U": 2.52}, "net_spin_moment_μB_per_formula_unit": 2.89}, "without_it_on_the_same_k_points": {"sizes_of_spin_moments_μB": {"U": 2.67}, "net_spin_moment_μB_per_formula_unit": 3.0}, "list_of_orders": [{"order": "parallel spins", "energy_meV_per_magnetic_atom": 0}, {"order": "spins opposed in none of the U–U pairs at 4.28 Å and half at 8.00 Å", "energy_meV_per_magnetic_atom": 0.9}, {"order": "spins opposed in none of the U–U pairs at 4.28 Å and all at 8.00 Å", "energy_meV_per_magnetic_atom": 2.3}, {"order": "spins opposed in 1/3 of the U–U pairs at 4.28 Å and none at 8.00 Å", "energy_meV_per_magnetic_atom": 21}]}, "structure": {"cell": {"a": 4.28, "c": 15.996}, "sites": [["Rb", "2c", "1/3", "2/3", 0.25], ["U", "2a", 0, 0, 0], ["Se", "4f", "1/3", "2/3", 0.6021]], "relaxed_in": "r²SCAN+rVV10", "starting_structure": "a calculated one from the Alexandria database"}, "ground_state": {"method": "r²SCAN+rVV10", "program": "dft", "energy_above_hull_meV_per_atom": 0}, "notes_on_the_results": {"notes": ["By their coarse meshes of k-points, the list's energies can be several meV off.", "The magnetic order is undecided, since the lowest states are too close to rank with confidence. One of them has opposed spins and no net moment, and the values are for another.", "This is the lowest state found from nine collinear starts. The list's distances and energies, per U, are from rougher runs with fewer k-points, on the structure relaxed from parallel spins. With the full k-points, and relaxed only where that promised a gain, the best other state of short period (spins opposed in none of the pairs at 4.28 Å and all at 8.00 Å) lies 1.4 meV per U higher. An order that turns over less often, as with two layers up and two down, or unevenly, as with one spin in four, lies closer to parallel spins, at +0.7 meV per U with the full k-points, but isn't counted as the best other state. The list leaves out further states, from +30 up.", "It is a half-metal, with its gap in the minority spin. r²SCAN puts the filled 5f levels of uranium too high and the empty ones too low, which can close a gap, and then makes its magnetic order and spin polarisation unreliable.", "The ground state's bands, in r²SCAN+rVV10, touch or overlap only slightly, and that functional can close a real gap.", "Spin–orbit coupling takes the ground state's density of states at the Fermi level from 0.09 to 0.20 per eV per atom."]}}